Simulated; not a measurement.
{"material": "an amorphous solid of 80.0% TeO₂, 5.0% Li₂O, 15.0% Nb₂O₅ by moles", "nominal_atomic_percent": {"Li": 2.78, "Nb": 8.33, "O": 66.67, "Te": 22.22}, "how_its_cells_were_made": "The learned potential PET-MAD-S 1.6 cooled 6 melts of about 100 atoms (starting temperature 4000 to 4400 K) at 110 to 120 K/ps, with its pressure corrected to DFT's, to 45% of their starting temperature, and then to 300 K in a few ps. VASP, in r²SCAN+rVV10 without spin, then relaxed each glass's atoms and volume at 0 K. Springs kept the hot anions from pairing. So fast a quench leaves more disorder than a real glass has, and the composition may really crystallise or unmix.", "cell": "Number 1 of 6. One cell's values scatter about the glass's.", "atoms_in_the_cell": {"Li": 3, "Nb": 9, "O": 68, "Te": 22}, "structure": {"method": "A learned potential's quench, last relaxed in r²SCAN+rVV10 by our DFT code.", "cubic_cell_side_angstrom": 11.575, "positions_angstrom": {"Li": [[10.12, 4.16, 1.38], [5.28, 5.5, 3.73], [5.64, 7.84, 9.42]], "Nb": [[0.6, 3.68, 4.23], [8.37, 2.31, 7.39], [3.3, 1.01, 10.08], [2.45, 7.54, 10.48], [0.6, 10.06, 11.43], [8.33, 6.96, 3.12], [1.19, 2.0, 7.33], [8.4, 3.91, 3.84], [9.39, 0.64, 10.16]], "O": [[7.94, 7.95, 1.34], [6.64, 3.85, 3.66], [2.37, 7.34, 1.08], [5.07, 9.8, 4.58], [5.94, 1.36, 1.96], [6.49, 5.87, 0.07], [8.8, 0.63, 0.21], [6.9, 1.24, 7.04], [8.83, 5.35, 2.33], [2.24, 7.77, 8.48], [1.07, 4.87, 2.59], [0.19, 2.76, 5.88], [1.74, 4.86, 5.34], [11.07, 6.15, 8.93], [9.17, 7.63, 10.07], [9.09, 2.81, 2.22], [10.05, 10.89, 4.92], [6.37, 6.67, 2.72], [8.2, 3.81, 5.95], [4.64, 5.31, 5.59], [4.2, 7.2, 10.45], [2.62, 10.45, 4.03], [11.0, 10.81, 10.25], [5.26, 4.25, 9.89], [10.66, 4.37, 11.1], [8.51, 10.5, 9.5], [1.87, 0.91, 8.86], [0.6, 3.53, 8.34], [7.1, 10.64, 2.73], [9.8, 1.11, 7.26], [4.64, 0.87, 4.31], [9.07, 6.11, 7.26], [5.35, 1.09, 11.13], [6.71, 8.71, 10.76], [10.5, 4.35, 4.21], [1.32, 5.95, 10.75], [6.64, 6.42, 8.74], [0.61, 0.16, 6.67], [10.08, 7.8, 3.29], [4.19, 11.0, 9.54], [11.07, 8.88, 1.09], [1.71, 10.03, 1.72], [1.82, 0.29, 11.36], [11.46, 1.87, 3.33], [7.07, 4.02, 8.01], [10.9, 1.84, 10.08], [0.28, 8.28, 10.36], [5.39, 10.58, 7.0], [1.27, 8.13, 3.41], [3.07, 9.2, 6.39], [8.17, 5.86, 4.66], [8.82, 1.98, 4.55], [2.34, 9.42, 10.79], [0.46, 2.56, 0.92], [11.42, 11.51, 1.29], [2.85, 2.46, 6.76], [3.16, 3.01, 9.53], [7.58, 8.52, 4.43], [4.26, 3.31, 2.52], [8.13, 1.81, 9.27], [3.51, 6.15, 3.24], [0.28, 9.07, 6.74], [2.28, 2.45, 3.98], [9.63, 3.71, 8.27], [3.31, 2.14, 0.37], [3.06, 5.21, 7.85], [4.68, 1.51, 8.47], [4.4, 10.54, 1.51]], "Te": [[4.11, 2.68, 4.34], [11.31, 9.21, 2.95], [0.48, 3.23, 10.62], [2.93, 9.03, 2.72], [1.79, 9.46, 7.78], [8.56, 9.17, 10.93], [1.39, 1.02, 1.59], [2.65, 5.52, 1.75], [6.97, 10.24, 4.57], [5.9, 0.05, 8.46], [5.09, 2.67, 0.8], [10.97, 6.62, 10.79], [7.01, 4.98, 9.87], [10.51, 10.81, 6.7], [3.77, 10.92, 5.53], [3.02, 6.03, 6.1], [6.1, 7.48, 0.95], [10.74, 4.96, 7.51], [4.29, 3.63, 8.17], [9.69, 1.19, 3.06], [7.4, 5.5, 6.68], [6.03, 11.24, 1.03]]}}, "density": {"method": "The volume that VASP's r²SCAN+rVV10 gave after the learned potential's quench.", "known_error": "It was 4% from the measured density (root mean square) in 45 oxide glasses and dense films.", "g_per_cm3": 5.09}, "thermal_conductivity": {"method": "Calculated by the harmonic theory of Allen and Feldman, in r²SCAN+rVV10 without spin, by our plane-wave PAW DFT code. That relaxed the cell's atoms again at its volume, to 0.003 eV/Å, and found its force constants by perturbation theory, at 500 eV and Γ. They were interpolated to 4×4×4 wavevectors, with the long-ranged forces of the Born charges. A mode's diffusivity sums its couplings to the others by the heat flux, and we gave that sum's delta function a Gaussian's standard deviation of 0.98 meV, which is four spacings of the lower half of the modes. The modes have Bose–Einstein statistics, and the structure is frozen at every temperature. Anharmonicity, the long free paths of sound waves, any electrons' heat and a film's interfaces are left out.", "known_error": "It usually reads low, and it failed its check on films. For about 55 bulk oxide glasses at room temperature, it gave a median 0.8 of the measured value, and 0.65 to 1.1 for eight in ten. About a quarter of those were measured as diffusivities, which we multiplied by our own heat capacities. For 19 oxide and nitride films the median was 0.8 too, but that range was 0.5 to 1.6, and it predicted the changes between one laboratory's films no better than assuming none. In–Zn and In–Ga–Zn oxides read 0.45 to 0.75, and no oxide of Hf or Zr could be checked. Other temperatures are nearly unchecked, and the cold values can be much lower still, as Si₃N₄'s was at 100 K.", "at_300_k_w_per_m_k": 0.556, "along_x_y_and_z_at_300_k_w_per_m_k": [0.554, 0.501, 0.614], "by_temperature_w_per_m_k": {"100 K": 0.304, "150 K": 0.4, "200 K": 0.469, "250 K": 0.52, "300 K": 0.556, "400 K": 0.603, "500 K": 0.63, "600 K": 0.647}}, "dielectric_response": {"method": "Perturbation theory in r²SCAN+rVV10 by our DFT code, on a shifted 2×2×2 mesh, with the ions' part from the harmonic modes at Γ. One soft mode can dominate that part in a cell.", "known_error": "These weren't themselves checked against measurements. In 356 oxide cells both constants were a median 2% above those of a method in VASP, whose static constant erred by about 25% against measured oxides. That one was 1.6 to 1.8 times too high for five of nine films with much La or Zr, and only 0.4 to 0.6 of the four highest measured constants, those of Nb₂O₅, SrTa₂O₆, LaLuO₃ and a bismuth borate.", "electronic_dielectric_constant": 4.41, "static_dielectric_constant": 22.9, "mean_born_charges_e": {"Li": 1.25, "Nb": 6.02, "O": -2.21, "Te": 4.21}}, "run_times": ["r²SCAN+rVV10 relaxation, perturbation theory with a field and Allen–Feldman sums in our DFT code (102 atoms): 858 s on 16 vCPUs (AMD EPYC)."]}